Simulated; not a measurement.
{"formula": "MnRhPdAl", "space_group": "I-4m2", "property": "electric field gradients and quadrupole couplings", "method": {"name": "r²SCAN", "program": "our DFT code", "known_error": "In our tests on 74 crystals, none a known magnet or with a U, 83 quadrupole couplings lay typically 10% from the measured ones, but small ones can be far off, and in four salts with nearly degenerate d orbitals Fe's Mössbauer splittings were mostly 1.6 to 3 times too large."}, "notes": ["The gradients are for atoms at rest. Vzz is the tensor's principal value of largest size. A coupling is the size of eQVzz/h, for the isotope's tabulated quadrupole moment Q (Stone, IAEA, INDC(NDS)-0833, 2021).", "The gradient at Pd is what is left of large parts that cancel. In our repeats of gradients over 0.3 × 10²¹ V/m² that passed our other checks, our DFT code's and VASP's sizes differed by over a quarter at 3 of 36 sites of Pd and 12 of 55 of Pt.", "The gradients are those of the magnetic state, whose order, uneven filling of the orbitals or slight distortion can give a site a gradient or an asymmetry that the structure's symmetry forbids. Where it makes a site's atoms differ, the largest is given. An NQR line leaves out the hyperfine field of that order, which would split it.", "The remaining notes are on the crystal's structure and ground state.", "r²SCAN can give a metal moments that are too large, or that the real one lacks, and can choose the wrong order."], "caution": "Some of these results are doubtful; see the notes after them.", "values": {"sites": {"Mn": {"Vzz_1e21_V_per_m2": -0.77, "asymmetry": 0.0, "isotope": "55Mn", "quadrupole_coupling_size_MHz": 6.16, "highest_NQR_line_MHz": 1.85}, "Rh": {"Vzz_1e21_V_per_m2": 3.93, "asymmetry": 0.0}, "Pd": {"Vzz_1e21_V_per_m2": 3.85, "asymmetry": 0.0, "isotope": "105Pd", "quadrupole_coupling_size_MHz": 61.4, "highest_NQR_line_MHz": 18.4}, "Al": {"Vzz_1e21_V_per_m2": -0.24, "asymmetry": 0.0, "Vzz_axis": "along c", "isotope": "27Al", "quadrupole_coupling_size_MHz": 0.852, "highest_NQR_line_MHz": 0.256}}}, "structure": {"cell": {"a": 4.15, "c": 6.507}, "sites": [["Mn", "2a", 0, 0, 0], ["Rh", "2c", 0, 0.5, 0.25], ["Pd", "2d", 0, 0.5, 0.75], ["Al", "2b", 0, 0, 0.5]], "relaxed_in": "r²SCAN", "starting_structure": "a calculated one from the Alexandria database"}, "ground_state": {"method": "r²SCAN", "program": "our DFT code", "energy_above_hull_meV_per_atom": 65, "magnetic_order": "antiferromagnetic"}, "notes_on_the_results": {"notes": ["By Löwdin's projections, Al's p orbital along the axis of Vzz holds 0.83 electrons, and the two across it 0.81 each on average. These counts move charge from anions to cations, so they compare only between sites with like neighbours, and to about 0.03 electron. In our tests an imbalance of under 0.2 electron followed the gradient poorly.", "At Mn, Rh and Pd, a coarser mesh of k-points may change the gradient by up to a quarter, or by 0.04 × 10²¹ V/m² where it is small.", "The remaining notes are on the crystal's structure and ground state.", "The crystal's relaxation began in space group F-43m with 4 atoms in the primitive cell, and didn't keep that symmetry.", "Against the structure on which the magnetic orders were first compared, the lowest one's relaxation strains the crystal by up to 6.9%."]}, "run_times": {"this_property": ["Our DFT code, r²SCAN single point with electric field gradients, 2 runs (8 atoms, spin-polarised): 20 s (1,620 k-points) and 35 s (3,528 k-points) on 16 vCPUs (AMD EPYC).", "Our DFT code, r²SCAN single point (8 atoms, 2,048 k-points, spin-polarised): 32 s on 16 vCPUs (AMD EPYC).", "Together these used 23 vCPU-minutes."]}}